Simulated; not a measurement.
{"formula": "Zn4Se3S", "space_group": "P-43m", "property": "point defect", "of": {"defect": "S vacancy"}, "method": {"name": "DD-RSH-CAM supercell at one k-point, with the atoms relaxed from where r²SCAN left them after a search in PBEsol, and corrected for its size, with r²SCAN's changes of energy in a larger supercell of 96 atoms", "program": "VASP 6.6.1, with our DFT code for the band gap and the permittivities, and pydefect 0.10.1 for the correction", "known_error": "Seven anion vacancies' levels were 0.2 eV from measured ones on average; those tests had no larger supercell and no relaxation in the hybrid."}, "notes": ["The remaining notes are on the crystal's structure and ground state.", "The gap in r²SCAN is typically 20 to 30% too narrow, by our tests."], "caution": "Some of these results are doubtful; see the notes after them.", "values": {"host_band_gap_eV": 3.21, "stable_charges": [2, 0, -1, -2], "transition_levels": [{"charges": "+2/0", "above_valence_band_eV": 1.84, "below_conduction_band_eV": 1.38}, {"charges": "0/-1", "above_valence_band_eV": 2.85, "below_conduction_band_eV": 0.36}, {"charges": "-1/-2", "above_valence_band_eV": 3.02, "below_conduction_band_eV": 0.19}]}, "structure": {"cell": {"a": 5.597}, "sites": [["Zn", "4e", 0.2436, 0.2436, 0.2436], ["Se", "3c", 0, 0.5, 0.5], ["S", "1a", 0, 0, 0]], "relaxed_in": "r²SCAN", "starting_structure": "an ordered model of a disordered alloy, made by putting other elements into a structure from the Materials Project or the Crystallography Open Database and relaxing it with the learned potential PET-OMat"}, "ground_state": {"method": "r²SCAN", "program": "our DFT code", "energy_above_hull_meV_per_atom": 7, "magnetic_order": "none"}, "notes_on_the_results": {"notes": ["Charges from +2 to −4 were calculated, in a supercell of 48 atoms whose images lie 9.7 Å apart. There, at one mean-value k-point, away from Γ, VASP relaxed 19 defect structures with PBEsol, and then, with r²SCAN, the best at each charge that the defect held. A relaxation stops, often at its first step in the second functional, once it is predicted to gain under 4 meV more in the first or 8 meV in the second, and that gain is counted. One that runs out of steps may have up to 50 meV left. The size correction (after Kumagai and Oba) uses a static permittivity of 9.3.", "VASP then relaxed the perfect cell and seven of the defect's structures in DD-RSH-CAM, on the same lattice. The perfect cell's atoms moved by up to 0.03 Å, which gained 0.01 eV, and the defect's structures were given the same moves beforehand. The valence-band top is the perfect cell's highest level, moved by r²SCAN's step from its k-point to the true top. The gap of 3.21 eV is DD-RSH-CAM's by our DFT code on r²SCAN's structure, less the 0.01 eV by which relaxing narrowed it at the cell's k-point. DD-RSH-CAM's share of exact exchange falls from 100% at short range to 16% at long range, which is the inverse of the crystal's electronic permittivity, and is half way between at 0.4 Å.", "With r²SCAN, VASP also relaxed the states that are stable or nearly so in a larger supercell, of 96 atoms whose images lie 13.7 Å apart, and corrected them likewise. That changed their energies by +0.01 eV at +2, −0.02 eV at +1, −0.04 eV at 0, −0.01 eV at −1 and +0.07 eV at −2. DD-RSH-CAM wasn't run in that cell, and its energies at those charges are given the same changes.", "As the Fermi level rises through the gap, the defect's charge goes from +2 to 0, then −1, then −2. (+2/0) lies 1.84 eV above the valence-band top and 1.38 eV below the conduction-band bottom. It takes more than one electron at once (negative U), and there the charge +1 lies 0.39 eV higher. (0/−1) lies 2.85 eV above the valence-band top and 0.36 eV below the conduction-band bottom. (−1/−2) lies 3.02 eV above the valence-band top and 0.19 eV below the conduction-band bottom.", "Counting from the valence-band top, the study from r²SCAN's energies, in HSE06's gap of 2.6 eV, has (+2/0) at 1.49 eV; (0/−2) at 2.40 eV. That puts (+2/0) 1.09 eV and (0/−2) 0.18 eV below HSE06's conduction-band bottom.", "At a charge of +2, its 4 nearest Zn (at first 2.36 Å away) move about 0.6 Å outwards. At a charge of 0, its 4 nearest Zn (at first 2.36 Å away) move by up to 0.5 Å outwards and 0.6 Å inwards. At a charge of −1, with one unpaired electron and 58% of the atoms' spin on four Zn, its 4 nearest Zn (at first 2.36 Å away) move about 0.45 Å inwards. At a charge of −2, its 4 nearest Zn (at first 2.36 Å away) move about 0.45 Å inwards.", "The defect's own relaxation in DD-RSH-CAM gained 0.04 eV at +2, 0.03 eV at +1, 0.05 eV at 0, 0.04 eV at −1, 0.06 eV at −2, 0.07 eV at −3 and 0.07 eV at −4.", "The following capture's numbers are only for information, and aren't settled, since one of its two states isn't counted as stable. At a charge of +1 the defect can capture an electron from the conduction-band bottom, which frees 1.77 eV. The atoms then move, by 7.5 amu^½ Å in mass-weighted distance, and give 1.15 eV to phonons, so the emission peaks at 0.61 eV. Of that relaxation, 0.11 eV is the correction for the cell's size, mostly for the ions' polarisation beyond it. The motion and its forces are only those within the cell. By the forces that set off that motion, the phonons' mean energy is 13 meV, and so the Huang–Rhys factor is 87. That makes the band 0.29 eV wide at half its height in the cold, and 0.58 eV at 300 K. The two states' parabolas cross 0.08 eV up, which is the classical barrier to capture without light. Any error in DD-RSH-CAM's gap passes into these energies. This capture is at the level (+1/0), 1.45 eV above the valence-band top and 1.77 eV below the conduction-band bottom. That isn't among the levels above, since the state at a charge of +1 misses being stable by 0.39 eV where it comes nearest. In that state, with one unpaired electron and 46% of the atoms' spin on two Zn, its 4 nearest Zn (at first 2.36 Å away) move by up to 0.5 Å outwards and 0.1 Å inwards.", "That near the conduction-band bottom, and at so high a charge, (−1/−2) may not lie in the gap at all, given the error of the correction for the cell's size.", "The charge −1 is stable by only 0.08 eV, which is within this method's error, so it may not be stable at all."]}, "run_times": {"this_property": ["Our DFT code, r²SCAN DFPT permittivity and Born charges with their ground state (8 atoms, 5×5×5 k-mesh, 5×5×5 k-mesh for the density and further k-points of its own for the field's response): 40 s on 4 vCPUs (Intel Xeon).", "Our DFT code, RPA@r²SCAN dielectric matrix at one q-point with its ground state (8 atoms, 4 k-points, 732 empty bands, 150 eV screening cutoff): 12 s on 16 vCPUs (AMD EPYC).", "Our DFT code, DD-RSH-CAM single point (8 atoms, 54 k-points): 19 s on 16 vCPUs (AMD EPYC).", "Our DFT code, r²SCAN single point (8 atoms, 54 k-points): 5 s on 4 vCPUs (AMD EPYC).", "Our DFT code, HSE06 single point (8 atoms, 54 k-points): 9 s on 16 vCPUs (AMD EPYC).", "Our DFT code, r²SCAN single point with band energies (8 atoms, 108 k-points, bands at 4 k-points): 7 s on 4 vCPUs (AMD EPYC).", "Our DFT code, r²SCAN DFPT Γ-point phonons, permittivity and Born charges with their ground state (8 atoms, 5×5×5 k-mesh, 5×5×5 k-mesh for the density and further k-points of its own for the field's response): 20 s on 16 vCPUs (AMD EPYC).", "pydefect, finite-size charge corrections, 36 runs: 2 to 3 s each on 4 vCPUs (AMD EPYC), summing to 78 s.", "Its runs, timed or not, include those on the perfect crystal, and the semilocal search for the defect's structures."]}}